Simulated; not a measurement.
{"formula": "SrAgRhF6", "space_group": "P312", "property": "Bader charges", "method": {"name": "r²SCAN, with Bader's analysis of the density", "program": "our DFT code", "known_error": "In our tests on over 100 crystals, our DFT code's and VASP's mean charges of an element differed by 0.01 e in the median, and by about 0.3 e at most, in perchlorates, where our DFT code's match a calculation with all the electrons."}, "notes": ["A Bader charge is not an oxidation state: in a salt it's usually smaller, and in an alloy it also counts how the atoms share the space.", "Our own script averages the atoms' charges, and gives any maximum of the density on a bond between two like atoms of a non-metal or metalloid to those atoms.", "The remaining notes are on the crystal's structure and ground state.", "r²SCAN puts Cu's and Ag's filled d levels too high, so such a compound's gap is typically 1 to 2 eV too narrow, and can close."], "values": {"mean_charges_e": {"Ag": 0.78, "Sr": 1.76, "Rh": 1.68, "F": -0.7}, "mean_basin_volumes_Å3": {"Ag": 20.2, "Sr": 18.4, "Rh": 11.9, "F": 15.3}}, "structure": {"cell": {"a": 5.774, "c": 4.96}, "sites": [["Ag", "1a", 0, 0, 0], ["Sr", "1d", "1/3", "2/3", 0.5], ["Rh", "1e", "2/3", "1/3", 0], ["F", "6l", 0.3882, 0.0447, 0.7728]], "relaxed_in": "r²SCAN", "starting_structure": "a calculated one from the Alexandria database"}, "ground_state": {"method": "r²SCAN", "program": "our DFT code", "energy_above_hull_meV_per_atom": 49, "magnetic_order": "none"}, "run_times": {"this_property": ["Our DFT code, r²SCAN single point with Bader charges (9 atoms, 324 k-points): 16 s on 4 vCPUs (AMD EPYC)."]}}